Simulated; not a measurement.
{"film": "amorphous In–Ga oxide (In:Ga = 1:1)", "defect": "an added H₂ molecule", "series": "H₂ molecules in amorphous In–Ga oxide (In:Ga = 1:1), from site to site", "method": "Plane-wave PAW DFT in our DFT code, at the one k-point (¼, ¼, ¼) and at the film's own fixed lattice. r²SCAN found the structures, with the middle of a smooth cutoff at 330 eV in the searches and then at 540 eV. HSE06, DD-PBE0 and HISS are single points at those structures, at 510 eV. DD-PBE0 has 1/ε∞ = 0.275 of exact exchange, by the film's calculated ε∞, and HISS is a double range-separated hybrid. An even number of electrons was relaxed without spin, and then tested for a lower magnetic state in r²SCAN, but in the hybrids only at saddles with a narrow gap. \"HSE06, relaxed\" is no single point, but has each structure converged again in HSE06. At each charge DFT relaxed starting structures about the site, and for a full shell that stayed there a learned potential proposed more. The lowest form at the site was taken, which needn't be the lowest in the cell. Where hops were searched, it then settled, step by step, into any lower minimum that it reaches with its electrons kept, either over less than 0.2 eV or, if that minimum is no hop away, by a way no higher than its lowest hop. Values are for the settled form unless they say otherwise. Only intact H₂ was searched, and a split pair may lie lower. Its turning is treated as a harmonic vibration, which is crude in a wide void. A formation energy has the Fermi level at the conduction edge, counts O from ½O₂ and H from ½H₂ at rest, and has Kumagai and Oba's correction for a charge's images. A level (q/q′) is the Fermi level at which those charges tie. Levels are counted from the same method's conduction edge in the perfect cell, with its atoms at rest, so a negative one is in the gap and a positive one in the band. That edge is at Γ, from a 2×2×2 mesh. Electrons that spread over more than a quarter of the atoms are the band's, and give no value. Atoms' shares and charges, lengths and harmonic wavenumbers are r²SCAN's. A free energy adds the ideal gas and three modes for each atom that comes or goes, and no other change in the film's vibrations or edges. To see whether the glass itself had relaxed, each full shell's form was undone, with any missing O put back in the best of up to 25 holes. A form one hop away wasn't, and may include such a gain. It's the end of one of the lowest few hops, and others may end lower. In, Ga and Zn count as bonded to O within 2.65, 2.35 and 2.5 Å, and to H within 2.45, 2.2 and 2.25. A bond to O is broken or made if it passes that by 0.15 Å on both sides. Coordinates are in Å from the O, the vacant site, the H or the middle of two H.", "film's_making": "The film is modelled by 8 cubic, periodic and stoichiometric cells of 180 atoms, with no surface and no hydrogen of their own. A learned potential cooled each from a melt, at 10 K/ps from 1,900 to 700 K, at no pressure. r²SCAN relaxed the cells to zero pressure, though a cube keeps a shear stress of about 1 GPa, and aged them: it put a vacancy (neutral, and +2) or a proton at each O, or a hydride beside each metal atom, relaxed, undid that and relaxed again, and kept any form that was over 0.04 eV lower with no O–O or metal–metal bond. A wider search can still find lower ones. A sputtered or ALD film isn't made so, and its structure may differ.", "known_errors": "At 34 sites r²SCAN's search was repeated with twice the effort and another seed. Of their 60 forms, 49 kept their energy within 0.05 eV. Seven came out lower, by up to 0.4 eV (about 30% of r²SCAN's gap), and four higher, by up to 0.75. Forms in five compositions were relaxed again in cells eight times as large, in r²SCAN at the lower cutoff and with no new search. Some bare vacancies then gave their electrons to the band, and fell by 0.4 to 1.5 eV (30% of r²SCAN's gap or more), so the small cell can hold forms that a film wouldn't. They were all three neutral ones whose filled level lay within 0.3 eV of the conduction edge, three of 13 from there to 0.7, and seven of nine at +1 within 0.6, but none of 13 deeper forms. With electrons kept at the defect, 39 levels moved by 0.05 eV (root mean square; 4% of that gap), and 81 formation energies by 0.06, but 20 others, in which more than five atoms move over 0.5 Å, by 0.18 (15%). At the same structures, 16 r²SCAN levels differed in VASP by 0.04 eV, and 40 formation energies by 0.07 (root mean squares; 3 and 5% of the gap). From each method's conduction edge, 29 levels lay on average 0.57 eV higher in r²SCAN than in the RPA with G₀W₀'s edge, and 0.40 higher in HSE06 (19 and 14% of G₀W₀'s gap). DD-PBE0's and HISS's differed from the RPA's by 2 and 5% of it (root mean squares), though their gaps are 17% wider.", "lab_check": "We found no measured energy of H₂ in such a film, so that is unchecked. In crystalline ZnO, r²SCAN's harmonic H–H stretch was 1.4% under the one that measured lines imply.", "cell": {"atoms": "In36 Ga36 O108", "side_Å": 13.31, "film's_density_g/cm³": 6.02}, "site": "cell 4, site 160, an O that was chosen beside its cell's widest void", "cell's_gap_eV": {"r²SCAN": 1.42, "HSE06": 2.5, "DD-PBE0": 3.45, "HISS": 3.5, "HSE06, relaxed": 2.54}, "charges": [{"charge": "0", "starting_structures": "33, of which 6 went to another place or bonding", "hydrogen_is": "H₂", "hydrogen": [{"nearest_O_Å": 2.338, "other_H_Å": 0.745, "Bader_charge_e": 0.01}, {"nearest_O_Å": 2.307, "other_H_Å": 0.745, "Bader_charge_e": -0.02}], "from_the_chosen_site_Å": 2.47, "film's_change": {"furthest_move": "O by 0.16 Å"}, "atoms_within_3.5_Å_xyz": "H -0.13 -0.21 0.28; H 0.13 0.21 -0.28; O 0.96 -2.02 1.28; O -0.11 1.05 -2.41; O -1.21 1.43 2.17; O -2.50 1.02 -1.04; O 2.36 0.71 1.61; Ga -2.43 1.67 0.80; In -1.06 -0.73 -2.80; In 0.77 2.09 2.16; Ga -1.15 2.34 -1.70; O 1.16 -1.13 -2.70; Ga 2.36 -1.04 1.90; O -1.83 -2.42 1.10; O -1.23 3.05 0.00; O -2.16 -2.15 -1.70", "H's_wavenumbers_cm⁻¹": [4345, 514, 449, 349, 218, 182], "formation_energy_eV": {"r²SCAN": 0.1, "HSE06": 0.2, "DD-PBE0": 0.19, "HISS": 0.15, "HSE06, relaxed": 0.2}, "to_add_for_a_free_energy_eV": {"for its H, against 0.05 bar of H₂": {"100 °C": 0.55, "250 °C": 0.75, "400 °C": 0.93}}}], "note_on_the_runs": "A run of rough relaxations has up to four, with the time of all and the steps of the longest.", "run_times": ["rough r²SCAN relaxations of a search, in our DFT code, 10 runs (180 to 182 atoms): 56 to 713 s each on 8 vCPUs (AMD EPYC).", "relaxations with a learned potential, and not DFT (182 atoms): 9 s on one shared H100.", "r²SCAN relaxation and single point, in our DFT code (182 atoms): 197 s on 8 vCPUs (AMD EPYC).", "single points in HSE06, DD-PBE0, HISS, with the search for lower states, in our DFT code, 2 runs (180 to 182 atoms): 39 to 58 s each on one H200.", "HSE06 relaxation and single point, in our DFT code, 2 runs (180 to 182 atoms): 21 to 24 s each on one H200.", "r²SCAN force constants by finite differences, in our DFT code (182 atoms): 467 s on 8 vCPUs (AMD EPYC).", "the molecule H₂ in each method, in our DFT code (2 atoms): 149 s on 8 vCPUs (AMD EPYC).", "rough r²SCAN relaxations of a search, in our DFT code (180 atoms): 12 s on one H200.", "r²SCAN relaxation and single point, in our DFT code (180 atoms): 20 s on one H200.", "single points in r²SCAN, HSE06, DD-PBE0, HISS, with the search for lower states, in our DFT code (180 atoms): 140 s on one H200.", "single points in HSE06, with the search for lower states, in our DFT code (180 atoms): 45 s on one H200."]}